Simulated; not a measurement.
{"formula": "BaSrAg2Sb2", "space_group": "P-3m1", "property": "band gap under pressure", "method": {"name": "r²SCAN+rVV10, from cells of slightly less and more volume with the shape and atoms relaxed, at 0 K", "program": "dft", "known_error": "In our tests of r²SCAN on nine mostly stiff crystals without moments, the gap's dE/d ln V was on average 1.0 eV from the measured one and its dE/dP 7 meV per GPa, though a soft crystal's error per GPa can be many times that."}, "notes": ["The remaining notes are on the crystal's structure and ground state.", "With spin–orbit coupling a gap in r²SCAN+rVV10 is usually too narrow, so it needn't be nearer the real one than the gap without."], "caution": "Some of these results are doubtful; see the notes after them.", "structure": {"cell": {"a": 4.804, "c": 8.856}, "sites": [["Ba", "1a", 0, 0, 0], ["Sr", "1b", 0, 0, 0.5], ["Ag", "2d", "1/3", "2/3", 0.2707], ["Sb", "2d", "1/3", "2/3", 0.7406]], "relaxed_in": "r²SCAN+rVV10", "starting_structure": "a calculated one from the Alexandria database"}, "values": {"gap_slope_with_pressure_meV_per_GPa": -24.0, "gap_slope_with_log_volume_eV": 1.07, "least_direct_gap_slope_with_log_volume_eV": null, "hydrostatic_bulk_modulus_GPa": 44.5}, "ground_state": {"method": "r²SCAN+rVV10", "program": "dft", "energy_above_hull_meV_per_atom": 0, "band_gap_eV": 0.22, "band_gap_with_spin_orbit_eV": 0.06, "magnetic_order": "none"}, "notes_on_the_results": {"notes": ["With 1% less and more volume (steps of 0.01 in ln V), and the shape and atoms relaxed, the pressure changes by +0.45 and −0.44 GPa, which is a bulk modulus of 44.5 GPa. Each 1% of volume changes a by 0.20% and c by 0.60%.", "The r²SCAN+rVV10 gap changes by −11 meV when squeezed and by +10 meV when stretched, so dE/d ln V is 1.07 eV and dE/dP is −24.0 meV per GPa.", "The least direct gap changes by +10 meV when squeezed and by −16 meV when stretched. Those make no single slope. The squeezed side alone gives a dE/d ln V of −0.99 eV and the stretched side −1.61, and neither counts as a result.", "Spin–orbit coupling more than halves the gap in r²SCAN+rVV10, so these values, which leave it out, may be far off.", "The remaining notes are on the crystal's structure and ground state.", "In r²SCAN+rVV10, a gap as narrow as this crystal's is often half the real one, or less."]}, "run_times": {"this_property": ["r²SCAN+rVV10 relaxation in a fixed cell, 5 runs (6 atoms, 243 k-points): from 3 s (1 step) to 9 s (4 steps) on 16 vCPUs, summing to 32 s.", "r²SCAN+rVV10 single point with band energies, 3 runs (6 atoms, 196 k-points, bands at 112 k-points): 26 s each on 4 vCPUs (Intel Xeon), summing to 78 s.", "Together these used 14 vCPU-minutes."]}}